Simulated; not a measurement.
{"material": "amorphous Hf₇₀La₂₃Si₇ oxynitride with 43% N", "nominal_atomic_percent": {"Hf": 27.44, "La": 9.01, "N": 26.15, "O": 34.66, "Si": 2.74}, "how_its_cells_were_made": "The learned potential PET-MAD-S 1.6 cooled 6 melts of about 100 atoms (starting temperature 4300 to 4500 K) at 95 to 99 K/ps, with its pressure corrected to DFT's, to 45% of their starting temperature, and then to 300 K in a few ps. VASP, in r²SCAN+rVV10 without spin, then relaxed each glass's atoms and volume at 0 K. Springs kept the hot anions from pairing. So fast a quench leaves more disorder than a real glass has, and the composition may really crystallise or unmix.", "cell": "Number 6 of 6. One cell's values scatter about the glass's.", "atoms_in_the_cell": {"Hf": 27, "La": 9, "N": 25, "O": 34, "Si": 2}, "structure": {"method": "A learned potential's quench, last relaxed in r²SCAN+rVV10 by our DFT code.", "cubic_cell_side_angstrom": 11.138, "positions_angstrom": {"Hf": [[6.34, 3.13, 5.58], [1.9, 7.05, 4.0], [9.41, 3.01, 9.92], [10.17, 5.91, 4.87], [9.84, 9.48, 10.91], [6.05, 7.97, 11.06], [7.03, 11.1, 10.53], [7.85, 8.51, 8.1], [2.68, 7.33, 7.18], [10.62, 7.12, 1.99], [3.37, 9.94, 5.14], [9.46, 2.58, 5.52], [1.02, 1.07, 5.0], [4.86, 9.84, 8.1], [8.52, 4.91, 7.48], [9.49, 0.7, 2.25], [6.37, 2.87, 10.92], [4.54, 8.25, 2.6], [8.4, 5.8, 11.08], [7.78, 8.58, 2.78], [1.45, 10.29, 2.61], [4.64, 4.22, 8.02], [6.87, 0.06, 5.19], [8.89, 0.72, 7.93], [0.21, 5.69, 10.2], [3.55, 1.95, 10.04], [0.87, 0.83, 11.03]], "La": [[5.85, 6.59, 5.79], [7.56, 4.23, 2.72], [4.07, 5.23, 1.03], [0.97, 10.41, 7.93], [0.69, 3.78, 1.72], [0.83, 2.78, 7.87], [2.17, 8.39, 10.73], [10.07, 9.46, 5.29], [4.24, 1.22, 2.2]], "N": [[10.58, 0.56, 6.49], [3.04, 9.02, 8.28], [5.0, 10.94, 6.13], [8.08, 3.8, 0.29], [7.69, 1.68, 9.6], [1.09, 6.76, 8.58], [3.68, 10.01, 3.15], [9.29, 7.44, 3.72], [3.46, 7.95, 5.31], [0.43, 5.66, 3.43], [9.45, 2.97, 7.7], [6.52, 4.38, 7.23], [5.99, 9.53, 9.71], [8.69, 4.42, 5.17], [7.7, 1.57, 6.18], [4.07, 5.96, 7.41], [5.32, 1.1, 0.02], [8.71, 10.11, 9.34], [9.34, 5.19, 9.39], [0.69, 7.35, 5.81], [10.16, 5.42, 0.98], [2.41, 2.29, 0.55], [1.21, 8.24, 2.51], [4.19, 7.58, 0.56], [2.49, 0.82, 6.39]], "O": [[10.44, 5.58, 6.93], [4.56, 2.66, 6.47], [6.19, 7.94, 3.78], [10.53, 1.23, 9.38], [8.16, 10.32, 3.71], [10.79, 0.05, 3.63], [1.38, 10.04, 4.89], [0.3, 3.66, 10.08], [6.03, 8.52, 7.18], [7.5, 7.23, 9.74], [2.95, 3.25, 8.59], [4.48, 0.81, 8.39], [6.2, 9.14, 1.52], [8.34, 10.8, 0.92], [4.94, 3.93, 10.05], [10.88, 10.56, 1.25], [8.83, 8.07, 1.07], [6.66, 6.24, 1.09], [10.99, 7.7, 11.03], [8.98, 2.24, 3.43], [2.0, 1.2, 3.25], [1.81, 5.61, 0.35], [5.59, 3.39, 1.62], [5.94, 4.58, 4.31], [3.6, 6.44, 3.02], [8.12, 10.13, 6.64], [6.0, 1.53, 4.09], [10.49, 1.94, 0.96], [10.1, 8.32, 7.62], [2.27, 10.64, 0.81], [1.98, 0.91, 9.33], [0.48, 10.02, 10.08], [8.04, 6.86, 6.86], [0.35, 2.94, 5.32]], "Si": [[11.09, 7.03, 7.35], [4.08, 1.11, 6.81]]}}, "density": {"method": "The volume that VASP's r²SCAN+rVV10 gave after the learned potential's quench.", "known_error": "It was 4% from the measured density (root mean square) in 45 oxide glasses and dense films.", "g_per_cm3": 8.44}, "thermal_conductivity": {"method": "Calculated by the harmonic theory of Allen and Feldman, in r²SCAN+rVV10 without spin, by our plane-wave PAW DFT code. That relaxed the cell's atoms again at its volume, to 0.003 eV/Å, and found its force constants by perturbation theory, at 500 eV and Γ. They were interpolated to 4×4×4 wavevectors, with the long-ranged forces of the Born charges. A mode's diffusivity sums its couplings to the others by the heat flux, and we gave that sum's delta function a Gaussian's standard deviation of 1.1 meV, which is four spacings of the lower half of the modes. The modes have Bose–Einstein statistics, and the structure is frozen at every temperature. Anharmonicity, the long free paths of sound waves, any electrons' heat and a film's interfaces are left out.", "known_error": "It usually reads low, and it failed its check on films. For about 55 bulk oxide glasses at room temperature, it gave a median 0.8 of the measured value, and 0.65 to 1.1 for eight in ten. About a quarter of those were measured as diffusivities, which we multiplied by our own heat capacities. For 19 oxide and nitride films the median was 0.8 too, but that range was 0.5 to 1.6, and it predicted the changes between one laboratory's films no better than assuming none. In–Zn and In–Ga–Zn oxides read 0.45 to 0.75, and no oxide of Hf or Zr could be checked. Other temperatures are nearly unchecked, and the cold values can be much lower still, as Si₃N₄'s was at 100 K.", "at_300_k_w_per_m_k": 0.711, "along_x_y_and_z_at_300_k_w_per_m_k": [0.746, 0.671, 0.716], "by_temperature_w_per_m_k": {"100 K": 0.377, "150 K": 0.501, "200 K": 0.595, "250 K": 0.662, "300 K": 0.711, "400 K": 0.772, "500 K": 0.806, "600 K": 0.826}}, "dielectric_response": {"method": "Perturbation theory in r²SCAN+rVV10 by our DFT code, on a shifted 2×2×2 mesh, with the ions' part from the harmonic modes at Γ. One soft mode can dominate that part in a cell.", "known_error": "These weren't themselves checked against measurements. In 356 oxide cells both constants were a median 2% above those of a method in VASP, whose static constant erred by about 25% against measured oxides. That one was 1.6 to 1.8 times too high for five of nine films with much La or Zr, and only 0.4 to 0.6 of the four highest measured constants, those of Nb₂O₅, SrTa₂O₆, LaLuO₃ and a bismuth borate.", "electronic_dielectric_constant": 5.31, "static_dielectric_constant": 21.2, "mean_born_charges_e": {"Hf": 4.56, "La": 4.25, "N": -3.2, "O": -2.59, "Si": 3.28}}, "run_times": ["r²SCAN+rVV10 relaxation, perturbation theory with a field and Allen–Feldman sums in our DFT code (97 atoms): 928 s on 16 vCPUs (AMD EPYC)."]}